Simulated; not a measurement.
{"formula": "LaPtCuGa2", "space_group": "P4/nmm", "property": "Bader charges", "method": {"name": "r²SCAN, with Bader's analysis of the density", "program": "our DFT code", "known_error": "In our tests on over 100 crystals, our DFT code's and VASP's mean charges of an element differed by 0.01 e in the median, and by about 0.3 e at most, in perchlorates, where our DFT code's match a calculation with all the electrons."}, "notes": ["Sites are numbered by element in the order of the structure's list, and are given only where an element's atoms differ by 0.05 e or more.", "A Bader charge is not an oxidation state: in a salt it's usually smaller, and in an alloy it also counts how the atoms share the space.", "Our own script averages the atoms' charges, and gives any maximum of the density on a bond between two like atoms of a non-metal or metalloid to those atoms.", "Electrons between the atoms, as in an electride, count as an atom's unless the density has a maximum there.", "The values leave out spin–orbit coupling."], "values": {"mean_charges_e": {"La": 1.57, "Pt": -0.95, "Cu": -0.64, "Ga": 0.02}, "charges_of_unlike_sites_e": {"Ga1": -0.19, "Ga2": 0.22}, "mean_basin_volumes_Å3": {"La": 21.4, "Pt": 22.1, "Cu": 16.9, "Ga": 16.3}}, "structure": {"origin_choice": 2, "cell": {"a": 4.216, "c": 10.48}, "sites": [["La", "2c", 0.25, 0.25, 0.257], ["Pt", "2a", 0.75, 0.25, 0], ["Cu", "2c", 0.25, 0.25, 0.6278], ["Ga", "2b", 0.75, 0.25, 0.5], ["Ga", "2c", 0.25, 0.25, 0.8628]], "relaxed_in": "r²SCAN", "starting_structure": "a calculated one from the Open Quantum Materials Database"}, "ground_state": {"method": "r²SCAN", "program": "our DFT code", "energy_above_hull_meV_per_atom": 56, "magnetic_order": "none"}, "run_times": {"this_property": ["Our DFT code, r²SCAN single point with Bader charges (10 atoms, 486 k-points): 68 s on 4 vCPUs (Intel Xeon)."]}}